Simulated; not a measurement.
{"formula": "Cs3TlMg2Br8", "space_group": "P-3m1", "property": "relaxed structure and formation energy", "method": {"name": "r²SCAN+rVV10", "program": "our DFT code"}, "notes": ["A learned potential took the relaxation's first steps, and DFT finished it. No distortion of lower symmetry was looked for, except any that an order of spins or orbitals brings, so the crystal may be unstable against one.", "The values with spin–orbit coupling rest on a further run, with no atom moved. All the others leave it out. In our tests on six compounds, our DFT code and VASP differed by 0.01 eV per atom on average in the coupling's effect on the formation energy.", "The hull is built from a list of measured and predicted phases of these elements, in the same method. Most of those were relaxed by a learned potential and then loosely by DFT, which in a few left the potential's cell as it was.", "Without spin–orbit coupling, which lowers free atoms of Tl, Pb, Bi and Po, the cohesive energy is too high.", "A label such as Cs1 counts that element's sites, in the structure's order.", "The formation energy is relative to bcc Cs, hcp Tl, hcp Mg and solid Br₂.", "Our list of phases has no other structure of this formula, so none was compared.", "Without spin–orbit coupling, the gap in r²SCAN+rVV10 of a halide of Tl or Pb is typically about 10% too narrow.", "With spin–orbit coupling a gap in r²SCAN+rVV10 is usually too narrow, so it needn't be nearer the real one than the gap without."], "values": {"formation_energy_eV_per_atom": -1.715, "energy_above_hull_meV_per_atom": 78, "cohesive_energy_eV_per_atom": 3.16, "band_gap_eV": 4.48, "gap_is_direct": false, "least_direct_gap_eV": 4.55, "density_g_per_cm3": 3.9, "volume_Å3_per_atom": 39.22, "magnetic_order": "none", "formation_energy_with_spin_orbit_eV_per_atom": -1.7, "band_gap_with_spin_orbit_eV": 4.02, "least_direct_gap_with_spin_orbit_eV": 4.21, "dimensions_of_bonding": 3, "is_polar": false, "nearest_neighbours_Å": {"Mg–Br": 2.43, "Tl–Br": 3.14, "Cs–Br": 3.44}, "neighbours": {"Cs1": "6 Br at 3.78 Å", "Cs2": "10 Br (1 at 3.44, 3 at 3.96 and 6 at 4.05 Å)", "Tl": "6 Br at 3.14 Å [TlBr₆ octahedron, angles 79 to 101°]", "Mg": "4 Br (1 at 2.43 and 3 at 2.49 Å) [MgBr₄ tetrahedron, angles 102 to 116°]", "Br1": "1 Mg at 2.43 Å and 1 Cs at 3.44 Å", "Br2": "1 Mg at 2.49 Å, 1 Tl at 3.14 Å and 4 Cs (1 at 3.78, 1 at 3.96 and 2 at 4.05 Å)"}, "lowest_mixture_of_other_formulas": [{"formula": "CsMgBr3", "space_group": "P6_3/mmc", "share_of_atoms": 0.714, "formation_energy_eV_per_atom": -1.908, "structure_is_from": "the Materials Project"}, {"formula": "CsBr", "space_group": "Pm-3m", "share_of_atoms": 0.143, "formation_energy_eV_per_atom": -2.06, "structure_is_from": "the Materials Project"}, {"formula": "TlBr", "space_group": "Pm-3m", "share_of_atoms": 0.143, "formation_energy_eV_per_atom": -0.954, "structure_is_from": "the Materials Project"}], "energy_above_that_mixture_meV_per_atom": 78}, "structure": {"cell": {"a": 7.869, "c": 10.238}, "sites": [["Cs", "1a", 0, 0, 0], ["Cs", "2d", "1/3", "2/3", 0.3882], ["Tl", "1b", 0, 0, 0.5], ["Mg", "2d", "1/3", "2/3", 0.815], ["Br", "2d", "1/3", "2/3", 0.0522], ["Br", "6i", 0.1694, 0.8306, 0.7072]], "relaxed_in": "r²SCAN+rVV10", "before_relaxation": {"source": "a calculated one from the Alexandria database", "space_group": "P-3m1", "cell": {"a": 8.235, "c": 10.349}, "sites": [["Cs", "1a", 0, 0, 0], ["Cs", "2d", "1/3", "2/3", 0.3741], ["Tl", "1b", 0, 0, 0.5], ["Mg", "2d", "1/3", "2/3", 0.8024], ["Br", "2d", "1/3", "2/3", 0.0384], ["Br", "6i", 0.1725, 0.8275, 0.6992]]}}, "notes_on_the_results": {"notes": ["Through its 6 Br, Tl shares corners with 6 Mg. Through its 4 Br, Mg shares corners with 3 Tl. That count leaves out Cs.", "No moments survive from a start with parallel spins.", "The band gap is indirect, from K to a point near k = (0.3, 0, 0.13). The least direct gap lies at M. Here k is in the reciprocal axes of the conventional cell."], "on_the_method": {"known_error": "On compounds with a large volume per atom in our tests, it missed measured formation enthalpies by 0.06 eV per atom and volumes by 1.7% on average. Its competing phases and elements may have used any of our builds. Put on one zero, their energies agreed within 0.13 meV per atom in nine of ten, but about one magnetic run in fifty ended in another state."}}, "run_times": {"relaxation_and_ground_state": ["The learned potential PET-MAD, first guess at the structure, which DFT may not use (14 atoms): 10 s on 4 vCPUs (Intel Xeon).", "Our DFT code, r²SCAN+rVV10 single point, 2 runs (14 atoms, 18 k-points): 13 s and 23 s (spin-polarised) on 4 vCPUs (Intel Xeon).", "Our DFT code, r²SCAN+rVV10 relaxation (14 atoms, 18 k-points, 7 steps): 39 s on 4 vCPUs (Intel Xeon).", "Our DFT code, r²SCAN+rVV10 relaxation (14 atoms, 100 k-points, 2 steps): 8 s on 16 vCPUs (Intel Xeon).", "Our DFT code, r²SCAN+rVV10 single point with band energies, 2 runs (14 atoms, 18 k-points): 12 s (bands at 46 k-points) and 15 s (bands at 31 k-points) on 16 vCPUs (Intel Xeon).", "Our DFT code, r²SCAN+rVV10 single point with band energies (14 atoms, 18 k-points, bands at 12 k-points): 21 s on 4 vCPUs (Intel Xeon).", "Our DFT code, r²SCAN+rVV10+SOC single point with band energies, 2 runs (14 atoms, 18 k-points): 14 s (with a search for the band edges over many further k-points) and 18 s (bands at 10 k-points) on 16 vCPUs (Intel Xeon).", "Together these used 25 vCPU-minutes."]}}